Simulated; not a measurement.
{"material": "amorphous SiO₂/largely crystalline HfO₂ with an oxide layer of Mg, at 3.6×10¹⁴ cations/cm²", "family": "thinner and thicker dipole layers between amorphous silica and largely crystalline hafnia", "design": {"dopant": "Mg", "codopant": null, "share": 50, "cations": 4}, "added_cations_1e14_per_cm2": {"Mg": 3.63}, "method": "Learned potentials made this structure. NEP89 quenched the two films, and PET-MAD relaxed them, and then, with every mass set to 25 u, melted the middle of the stack at 5000 K, held it at 3200 K for 4.5 ps, cooled it to 1400 K in 9 ps and then to 100 K, and relaxed it. r²SCAN at 500 eV (PAW, Γ point, dipole correction) then relaxed it for up to 12 steps, towards 0.12 eV/Å. Atoms tagged 0 stayed where the potentials put them, and those tagged 2 moved as one body. The undoped stacks' and crystalline oxides' values were calculated beforehand in the DFT code, with the same PAW files. A threshold shift is the vacuum step of a blank, which is the same stack with a layer of HfO₂, less this stack's. The blank's layer has as many cations as this one. What HSE06 adds to the blank is taken from a blank with eight. No cell was tested for whether bonds still join the silica to the hafnia.", "check_against_measurements": "At this dose the method failed its check. With La, Al and Y, mean shifts from the blank were 0.165 V off, where predicting no shift gives 0.166, though the three came out in the measured order. From the stack with no layer, which wasn't the check's zero, they were 0.05 V off. The measured values were interpolated or scaled from other doses, and the other elements and quantities are unchecked at this one. Measured with Mg alone, in other stacks: −0.2 V (Ritzenthaler et al., ICICDT 2015) and −0.5 V (Sato et al., VLSI Symposium 2008), both at unknown doses.", "limits": "There is no silicon channel, gate metal or fixed charge, and the layer was put at the interface by hand. The potentials have no explicit long-range electrostatics. PET-MAD's energies favour large dipoles more than r²SCAN's do, so it probably exaggerates differences between layers. The slab's free faces can set its gap. The melt's height is fixed by an assumed volume for each oxide, which the added thickness mostly repeats.", "note": "This is one small glass. Its step scatters from glass to glass by 0.6 to 1.2 V, depending on the layer, so only the mean of many is a prediction. A state's shares are as the DFT code divides it among the atoms, and another division would give other shares.", "zero_of_the_shifts": "The blank only adds HfO₂ to HfO₂, which should shift nothing, yet its vacuum step lies 0.21 ± 0.05 V from that of the stack with no layer, for an unknown cause. So the zero of these shifts is unsure by about that much, and those from the blank were mostly more negative than the measured ones.", "threshold_shift_of_all_cells_V": {"mean": -0.235, "standard_error": 0.078, "cells": 127, "mean_from_the_stack_with_no_layer": -0.021}, "r2SCAN": {"vacuum_step_hafnia_less_silica_eV": -0.376, "slab_gap_eV": 3.965, "highest_filled_state_shares": {"O": 0.93, "Si": 0.0, "Hf": 0.04, "Mg": 0.02}, "lowest_empty_state_shares": {"O": 0.63, "Si": 0.14, "Hf": 0.17, "Mg": 0.05}, "threshold_shift_V": -0.953, "largest_force_left_eV_per_angstrom": 0.057, "dopants": {"Mg": {"effective_coordination_number": 3.86, "oxygen_bond_angstrom": 1.97, "share_of_its_oxygens_on_Si": 0.5, "share_of_its_oxygens_on_Hf": 0.71}}, "Si_O_Si_bridges": 45, "oxygens_on_one_Si": 6, "O_O_bonds": 0}, "structure_from_the_learned_potentials": {"cell_angstrom": [10.5, 10.5, 27.0], "elements": "O Si O O Si O O O Si O O O Si Si O O Si O O Si Si Si O O O O O O O Si Si O O Si O Si Si O Si O O O O O O O Si O O Si O Si O Si O Si O O O Si O O O Si O O Si Si O O O O O O Hf O O Hf O Hf O Hf O O Hf O O O O O O Hf O O Hf Hf O O Hf O Hf O O O O O O Hf Hf Hf O Hf O Hf Hf O Hf O O O O Hf O O O Hf Hf O O Hf O O O Hf O O Hf O O O Hf O O O Mg O O O Mg Mg Mg O", "tags": "11101001111001111000000001101101110011010000100011111010011010010000101122212222121121212211212111112211211111222112112211221221122212111222122111111111", "positions_angstrom": [[0.662, 8.643, 12.138], [9.806, 9.528, 11.92], [5.935, 6.102, 9.041], [5.727, 4.44, 7.214], [5.774, 6.609, 13.699], [9.86, 3.636, 5.815], [4.069, 10.345, 7.553], [7.403, 7.821, 10.268], [0.71, 1.658, 11.783], [6.776, 3.78, 9.523], [3.781, 8.182, 17.65], [3.89, 1.062, 5.211], [5.192, 7.603, 5.999], [6.047, 0.956, 10.794], [0.829, 4.72, 9.861], [3.198, 5.836, 9.189], [1.55, 6.02, 9.167], [2.062, 2.992, 5.563], [9.553, 6.292, 5.972], [6.739, 4.906, 8.372], [4.602, 10.347, 6.008], [10.162, 10.208, 6.44], [0.714, 2.523, 7.751], [4.682, 3.587, 5.126], [3.867, 2.398, 7.469], [8.74, 8.86, 12.924], [2.244, 1.343, 12.154], [0.279, 1.008, 5.643], [8.887, 2.284, 8.942], [8.453, 8.625, 9.294], [3.622, 2.554, 5.85], [1.222, 7.274, 10.112], [3.35, 3.579, 11.21], [5.979, 8.293, 10.951], [6.201, 0.14, 6.175], [4.479, 6.776, 8.842], [1.155, 7.16, 11.751], [0.526, 1.49, 10.187], [4.22, 1.172, 8.495], [3.226, 1.27, 9.761], [7.399, 4.626, 5.238], [4.439, 8.884, 5.301], [8.222, 4.952, 7.686], [5.248, 6.187, 5.204], [5.686, 1.176, 9.211], [1.017, 6.368, 7.68], [5.783, 4.693, 5.622], [9.318, 7.638, 8.308], [10.364, 5.976, 11.939], [10.423, 4.482, 11.206], [4.915, 1.59, 11.778], [3.417, 2.014, 11.225], [10.198, 0.551, 12.429], [8.778, 4.847, 6.139], [6.132, 9.888, 11.131], [7.301, 9.563, 6.678], [8.658, 9.953, 5.899], [0.425, 3.239, 12.131], [2.465, 6.58, 12.365], [10.303, 7.266, 7.064], [7.433, 1.77, 11.069], [10.142, 0.188, 7.995], [4.367, 7.405, 7.369], [8.016, 2.952, 10.116], [7.586, 9.566, 8.281], [0.325, 8.695, 6.41], [10.347, 1.604, 8.762], [0.586, 2.57, 6.135], [8.886, 4.085, 10.895], [6.732, 8.081, 6.276], [9.35, 9.479, 10.353], [4.672, 7.918, 10.019], [8.818, 9.472, 19.859], [5.319, 6.75, 20.058], [1.82, 8.224, 21.444], [1.735, 0.06, 16.206], [3.561, 1.828, 21.868], [0.065, 0.387, 20.338], [5.312, 4.22, 19.862], [0.066, 5.636, 20.345], [8.648, 7.844, 16.154], [5.321, 8.223, 21.449], [3.648, 5.354, 18.136], [1.679, 2.562, 16.246], [7.067, 0.386, 20.345], [1.783, 5.316, 16.191], [7.064, 1.825, 21.873], [8.958, 10.434, 16.063], [0.069, 9.519, 21.811], [1.817, 6.749, 20.056], [1.822, 7.842, 16.164], [8.872, 3.974, 17.729], [1.815, 1.5, 20.052], [6.773, 8.084, 17.621], [8.813, 2.972, 21.449], [1.876, 9.124, 17.668], [3.495, 0.158, 18.199], [5.201, 7.072, 15.162], [7.283, 1.329, 16.344], [7.329, 6.311, 14.094], [1.813, 2.972, 21.445], [7.072, 9.519, 21.821], [5.103, 5.194, 13.145], [0.091, 2.84, 18.154], [3.568, 7.08, 21.868], [8.995, 2.5, 16.252], [3.732, 2.815, 17.674], [5.297, 4.06, 17.815], [0.114, 1.401, 16.735], [5.427, 3.428, 14.277], [0.065, 1.825, 21.869], [3.566, 5.636, 20.343], [8.818, 6.75, 20.057], [3.37, 1.338, 16.35], [1.83, 4.051, 17.69], [8.816, 1.503, 20.056], [0.194, 6.63, 16.316], [0.02, 8.095, 17.864], [3.571, 9.522, 21.82], [0.07, 7.077, 21.872], [3.943, 2.359, 14.722], [8.753, 9.144, 17.751], [5.324, 9.47, 19.863], [5.317, 1.499, 20.059], [8.826, 5.302, 16.244], [8.82, 8.223, 21.446], [7.066, 5.635, 20.346], [0.067, 5.334, 18.192], [10.359, 7.19, 14.452], [3.566, 0.386, 20.342], [7.056, 4.268, 21.823], [1.823, 9.471, 19.858], [5.326, 0.375, 16.296], [5.313, 2.974, 21.448], [7.198, 0.102, 18.169], [10.49, 0.087, 18.239], [5.274, 9.45, 17.785], [8.807, 4.222, 19.865], [7.07, 7.076, 21.874], [1.813, 4.221, 19.862], [7.144, 6.488, 16.307], [0.058, 4.268, 21.819], [3.562, 4.271, 21.82], [7.008, 5.397, 18.14], [3.398, 6.672, 16.386], [6.825, 2.153, 14.595], [5.658, 4.582, 15.885], [6.942, 2.8, 17.693], [3.677, 5.29, 11.798], [9.45, 8.956, 14.748], [8.986, 6.804, 13.204], [5.731, 7.603, 12.398]]}, "structure_after_r2SCAN": {"cell_angstrom": [10.5, 10.5, 27.0], "elements": "O Si O O Si O O O Si O O O Si Si O O Si O O Si Si Si O O O O O O O Si Si O O Si O Si Si O Si O O O O O O O Si O O Si O Si O Si O Si O O O Si O O O Si O O Si Si O O O O O O Hf O O Hf O Hf O Hf O O Hf O O O O O O Hf O O Hf Hf O O Hf O Hf O O O O O O Hf Hf Hf O Hf O Hf Hf O Hf O O O O Hf O O O Hf Hf O O Hf O O O Hf O O Hf O O O Hf O O O Mg O O O Mg Mg Mg O", "tags": "11101001111001111000000001101101110011010000100011111010011010010000101122212222121121212211212111112211211111222112112211221221122212111222122111111111", "positions_angstrom": [[0.72, 8.673, 12.073], [9.841, 9.524, 11.882], [5.945, 6.114, 9.02], [5.727, 4.44, 7.214], [5.872, 6.578, 13.626], [9.86, 3.636, 5.815], [4.069, 10.345, 7.553], [7.415, 7.817, 10.254], [0.726, 1.658, 11.772], [6.78, 3.787, 9.526], [3.965, 8.156, 17.54], [3.89, 1.062, 5.211], [5.192, 7.603, 5.999], [6.061, 0.962, 10.77], [0.849, 4.701, 9.828], [3.208, 5.82, 9.143], [1.57, 6.009, 9.156], [2.062, 2.992, 5.563], [9.553, 6.292, 5.972], [6.739, 4.906, 8.372], [4.602, 10.347, 6.008], [10.162, 10.208, 6.44], [0.714, 2.523, 7.751], [4.682, 3.587, 5.126], [3.867, 2.398, 7.469], [8.812, 8.822, 12.893], [2.256, 1.336, 12.15], [0.279, 1.008, 5.643], [8.885, 2.278, 8.926], [8.457, 8.626, 9.288], [3.622, 2.554, 5.85], [1.263, 7.26, 10.106], [3.326, 3.564, 11.15], [5.994, 8.301, 10.929], [6.201, 0.14, 6.175], [4.479, 6.776, 8.842], [1.195, 7.164, 11.748], [0.542, 1.497, 10.176], [4.22, 1.172, 8.495], [3.232, 1.238, 9.76], [7.399, 4.626, 5.238], [4.439, 8.884, 5.301], [8.222, 4.952, 7.686], [5.248, 6.187, 5.204], [5.693, 1.191, 9.191], [1.017, 6.368, 7.68], [5.783, 4.693, 5.622], [9.318, 7.638, 8.308], [10.411, 5.97, 11.887], [10.453, 4.476, 11.175], [4.93, 1.602, 11.75], [3.423, 2.002, 11.212], [10.212, 0.549, 12.403], [8.778, 4.847, 6.139], [6.152, 9.897, 11.099], [7.301, 9.563, 6.678], [8.658, 9.953, 5.899], [0.443, 3.238, 12.113], [2.511, 6.592, 12.353], [10.303, 7.266, 7.064], [7.441, 1.783, 11.058], [10.142, 0.188, 7.995], [4.367, 7.405, 7.369], [8.026, 2.959, 10.104], [7.586, 9.566, 8.281], [0.325, 8.695, 6.41], [10.347, 1.604, 8.762], [0.586, 2.57, 6.135], [8.913, 4.084, 10.867], [6.732, 8.081, 6.276], [9.36, 9.493, 10.326], [4.684, 7.929, 10.002], [9.025, 9.434, 19.709], [5.525, 6.711, 19.908], [2.026, 8.185, 21.294], [1.938, 0.017, 16.05], [3.767, 1.789, 21.717], [0.272, 0.349, 20.187], [5.518, 4.182, 19.711], [0.272, 5.598, 20.194], [8.838, 7.79, 16.021], [5.527, 8.184, 21.298], [3.851, 5.314, 17.983], [1.888, 2.519, 16.102], [7.273, 0.347, 20.195], [1.984, 5.263, 16.038], [7.271, 1.787, 21.723], [9.165, 10.393, 15.931], [0.275, 9.48, 21.661], [2.023, 6.71, 19.906], [2.019, 7.8, 16.043], [9.068, 3.933, 17.574], [2.022, 1.461, 19.902], [6.958, 8.044, 17.479], [9.019, 2.934, 21.298], [2.065, 9.101, 17.53], [3.694, 0.132, 18.045], [5.337, 7.037, 15.093], [7.486, 1.279, 16.198], [7.429, 6.246, 13.972], [2.019, 2.933, 21.295], [7.278, 9.48, 21.671], [5.21, 5.17, 13.053], [0.298, 2.805, 18.005], [3.775, 7.041, 21.717], [9.192, 2.456, 16.119], [3.942, 2.77, 17.519], [5.496, 4.007, 17.679], [0.316, 1.37, 16.6], [5.648, 3.393, 14.147], [0.272, 1.786, 21.719], [3.773, 5.598, 20.192], [9.024, 6.711, 19.907], [3.573, 1.289, 16.207], [2.04, 4.004, 17.538], [9.022, 1.464, 19.905], [0.403, 6.588, 16.192], [0.209, 8.058, 17.722], [3.777, 9.483, 21.669], [0.276, 7.038, 21.722], [4.16, 2.354, 14.601], [8.943, 9.099, 17.614], [5.53, 9.431, 19.712], [5.523, 1.46, 19.909], [9.009, 5.252, 16.084], [9.026, 8.184, 21.295], [7.272, 5.596, 20.196], [0.267, 5.298, 18.025], [10.553, 7.157, 14.314], [3.772, 0.347, 20.192], [7.263, 4.229, 21.672], [2.029, 9.432, 19.708], [5.527, 0.333, 16.144], [5.519, 2.935, 21.297], [7.398, 0.061, 18.017], [10.706, 0.045, 18.091], [5.466, 9.408, 17.639], [9.014, 4.183, 19.714], [7.277, 7.037, 21.723], [2.02, 4.182, 19.712], [7.327, 6.437, 16.194], [0.265, 4.229, 21.668], [3.768, 4.232, 21.669], [7.215, 5.355, 17.996], [3.588, 6.633, 16.295], [7.031, 2.109, 14.449], [5.883, 4.541, 15.751], [7.13, 2.752, 17.535], [3.654, 5.214, 11.893], [9.687, 8.928, 14.658], [9.081, 6.77, 13.179], [5.771, 7.619, 12.375]]}, "run_times": ["melt and quench of 2 cells with the learned potential PET-MAD, 64 runs (152 atoms): 2,771 to 5,399 s each on 4 vCPUs (AMD EPYC, Intel Xeon).", "r²SCAN relaxation, 128 runs (152 atoms): 72 to 537 s each on 16 vCPUs (AMD EPYC, Intel Xeon).", "HSE06 single point, 4 runs (152 atoms): 340 to 747 s each on 16 vCPUs (AMD EPYC, Intel Xeon)."]}